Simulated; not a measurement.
{"series": "Core levels after a step on Si₀.₅Ge₀.₅(100), with OH on each dimer's Si and H on its Ge, on alternate sides of the row: MMe₃ binds at O–H and loses Me as CH₄", "what_changes": "the central atom M", "about": "These values are gathered from the members' own records, and the series may have further members that aren't given here. A pair of members is compared in the methods that have both. The methods disagree on it if two put it in opposite orders, each by more than any stated margin, and it's otherwise too close to tell if one is within that margin. Signs are counted likewise. A percentage is null where the mean size is within the margin. Agreement between methods doesn't show that they're right.", "quantities": [{"quantity": "C 1s binding energy from the clean face's vacuum level, in eV", "methods_and_checks": ["Plane-wave PAW DFT in VASP 6.6.1, as the difference of total energies with and without a core hole, corrected on a surface for the hole's periodic images. Each functional takes the same structure, which r²SCAN+rVV10 in our DFT code relaxed, mostly from a learned potential's proposal. Each element's binding energies are tied to one measured line, so the functionals' agreement on their size shows little, and it's their changes between members that test them. The runs have a frozen core, and on our test molecules r²SCAN's 2p shifts of Al, Si, P and S were on average 6 to 7% larger than all-electron PySCF's, by up to 0.6 eV, and some metals' were off by as large a share or more. A small shift whose initial- and final-state parts nearly cancel can be off by a larger one. A member with unlike atoms of an element gives the sort that its note names. Unless the quantity names an element, that atom can be of another element from one member to the next, as the one that binds comes first. Outside metals each face has its own zero, its vacuum level, so a change of binding energy between faces includes that of their potentials, and spectra wouldn't show it as it stands. Members can differ in their site and coverage, and their own records have the known errors."], "members": [{"member": "Al (monomer)", "note": "1s of C in C2H6Al, bonded to 3 H and Al; its sort is unchecked against measurements", "r²SCAN": 288.6, "HSE06": 288.65, "PBEsol": 288.66}, {"member": "In", "note": "1s of C in C2H6In, bonded to 3 H and In; its sort is unchecked against measurements", "r²SCAN": 288.53, "HSE06": 288.58, "PBEsol": 288.6}], "agreement": {"margin": 0.1, "all methods": {"on_each_member's_sign": {"agree": 2, "disagree": 0}, "on_each_pair's_order": {"agree": 0, "disagree": 0, "too_close_to_tell": 1}}, "HSE06 against r²SCAN": {"on_each_member's_sign": {"agree": 2, "disagree": 0}, "on_each_pair's_order": {"agree": 0, "disagree": 0, "too_close_to_tell": 1}, "mean_difference": 0.05, "mean_absolute_difference_as_percent_of_the_mean_size": 0.0, "mean_absolute_difference_in_changes_between_members_as_percent_of_their_mean_size": null}, "PBEsol against r²SCAN": {"on_each_member's_sign": {"agree": 2, "disagree": 0}, "on_each_pair's_order": {"agree": 0, "disagree": 0, "too_close_to_tell": 1}, "mean_difference": 0.065, "mean_absolute_difference_as_percent_of_the_mean_size": 0.0, "mean_absolute_difference_in_changes_between_members_as_percent_of_their_mean_size": null}}}]}